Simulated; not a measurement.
{"material": "amorphous Ga₂₄Sb₉Se₆₇", "nominal_atomic_percent": {"Ga": 24.0, "Sb": 9.0, "Se": 67.0}, "how_its_cells_were_made": "A learned potential (a NEP) cooled 6 melts of about 100 atoms (starting temperature 1200 K) at 0.7 K/ps, under 0.3 GPa, and another, PET-MAD, annealed them. VASP, in r²SCAN+rVV10 without spin, then relaxed each glass's atoms and volume at 0 K. The melts were cooled under a load, which was chosen to bring six trial glasses near their measured densities. So fast a quench leaves more disorder than a real glass has, and the composition may really crystallise or unmix.", "cell": "Number 6 of 6. One cell's values scatter about the glass's.", "atoms_in_the_cell": {"Ga": 25, "Sb": 9, "Se": 69}, "structure": {"method": "A learned potential's quench, last relaxed in r²SCAN+rVV10 by our DFT code.", "cubic_cell_side_angstrom": 14.237, "positions_angstrom": {"Ga": [[12.52, 7.28, 3.25], [0.93, 12.08, 13.87], [6.07, 3.75, 7.71], [6.19, 0.39, 9.56], [8.75, 0.92, 12.13], [0.82, 1.02, 1.21], [8.2, 1.84, 6.57], [3.46, 7.12, 3.91], [11.79, 4.65, 5.17], [12.08, 6.99, 14.18], [8.55, 13.14, 0.99], [4.8, 14.13, 6.41], [0.4, 6.32, 11.12], [8.36, 12.29, 7.81], [7.19, 11.65, 11.76], [6.87, 9.07, 9.03], [7.23, 2.64, 0.76], [10.04, 4.45, 2.2], [12.35, 8.24, 9.94], [1.47, 14.23, 4.9], [8.59, 5.97, 13.45], [2.52, 4.08, 9.36], [0.25, 10.41, 10.17], [6.41, 8.51, 5.23], [0.28, 13.76, 8.43]], "Sb": [[11.31, 1.72, 9.75], [3.87, 3.43, 13.27], [5.91, 10.79, 1.33], [8.5, 11.99, 4.44], [12.05, 1.1, 5.7], [12.22, 10.8, 1.07], [0.4, 10.52, 4.38], [10.47, 7.95, 6.45], [2.92, 3.43, 2.83]], "Se": [[13.05, 6.69, 5.5], [8.93, 7.48, 11.58], [8.46, 3.97, 7.62], [7.7, 7.82, 7.16], [0.72, 14.03, 10.82], [4.4, 9.77, 6.26], [7.14, 4.09, 12.88], [6.52, 13.13, 2.31], [10.31, 12.43, 2.53], [5.3, 7.26, 14.06], [10.87, 6.83, 8.71], [1.76, 11.88, 11.45], [4.73, 5.69, 7.49], [0.07, 4.32, 9.6], [6.51, 12.24, 6.24], [0.53, 8.06, 9.38], [8.39, 0.36, 8.56], [12.04, 13.97, 8.1], [2.81, 4.36, 7.02], [3.88, 10.49, 3.04], [3.11, 8.58, 1.94], [5.33, 10.16, 12.02], [3.23, 1.96, 10.24], [12.8, 0.72, 0.46], [2.34, 6.13, 12.42], [3.61, 5.99, 10.34], [13.82, 6.55, 1.44], [12.24, 9.71, 3.62], [0.84, 1.94, 3.49], [2.65, 8.2, 5.91], [12.16, 10.53, 10.51], [1.75, 5.45, 3.75], [12.93, 12.99, 13.46], [3.64, 13.43, 4.48], [11.96, 3.44, 3.15], [5.53, 2.71, 9.96], [9.54, 0.89, 4.91], [9.11, 1.16, 0.27], [12.37, 6.54, 11.79], [10.67, 8.88, 0.18], [5.84, 2.05, 5.9], [5.06, 1.66, 0.58], [1.0, 11.41, 7.97], [4.49, 13.31, 8.6], [7.89, 9.61, 3.66], [10.11, 11.47, 6.44], [0.4, 9.95, 0.55], [6.56, 14.0, 11.86], [12.07, 3.28, 7.06], [2.36, 13.57, 0.75], [9.5, 5.73, 5.2], [13.45, 10.48, 6.74], [13.9, 12.94, 3.94], [5.76, 6.6, 3.98], [7.44, 7.55, 0.65], [1.62, 3.32, 0.46], [7.84, 3.75, 2.74], [4.37, 11.64, 13.61], [4.57, 9.54, 8.64], [10.62, 4.91, 14.12], [1.26, 1.11, 7.0], [10.71, 14.07, 11.36], [8.62, 11.37, 13.64], [8.61, 3.16, 11.22], [10.04, 6.81, 3.06], [13.58, 2.47, 10.97], [6.76, 7.35, 10.8], [4.97, 5.11, 0.8], [8.4, 10.82, 9.76]]}}, "density": {"method": "The volume that VASP's r²SCAN+rVV10 gave after the learned potential's quench.", "known_error": "It was about 4% under the measured density in 32 chalcogenide glasses and films.", "g_per_cm3": 4.77}, "thermal_conductivity": {"method": "Calculated by the harmonic theory of Allen and Feldman, in r²SCAN+rVV10 without spin, by our plane-wave PAW DFT code. That relaxed the cell's atoms again at its volume, to 0.003 eV/Å, and found its force constants by perturbation theory, at 420 eV and Γ. They were interpolated to 4×4×4 wavevectors. The long-ranged forces of the Born charges are left out in this cell, where the filled and empty levels at that k-point, which may be a defect's, lie within 0.5 eV, and the levels there are smeared by 0.05 eV. A mode's diffusivity sums its couplings to the others by the heat flux, and we gave that sum's delta function a Gaussian's standard deviation of 0.38 meV, which is four spacings of the lower half of the modes. The modes have Bose–Einstein statistics, and the structure is frozen at every temperature. Anharmonicity, the long free paths of sound waves, any electrons' heat and a film's interfaces are left out.", "known_error": "It usually reads low, and it failed its check on changes. For about 35 chalcogenide glasses and films at room temperature, it gave a median of about 0.75 of the measured value, and 0.6 to 1.15 for eight in ten. Most bulk selenides read about 0.7, as did Ge₂Sb₂Te₅, the best-measured film, while one laboratory's films and two Te-rich glasses mostly read high. It followed the changes among bulk Ge–Ga–Se glasses, but among like tellurides it did worse than assuming none. Other temperatures are unchecked, and many such glasses soften or crystallise below 600 K.", "at_300_k_w_per_m_k": 0.18, "along_x_y_and_z_at_300_k_w_per_m_k": [0.154, 0.179, 0.208], "by_temperature_w_per_m_k": {"100 K": 0.162, "150 K": 0.172, "200 K": 0.177, "250 K": 0.179, "300 K": 0.18, "400 K": 0.182, "500 K": 0.182, "600 K": 0.183}}, "run_times": ["r²SCAN+rVV10 relaxation, perturbation theory and Allen–Feldman sums in our DFT code (103 atoms): 4,078 s on 16 vCPUs (AMD EPYC)."]}